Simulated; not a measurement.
{"formula": "CaMg2Sn3", "space_group": "Cmmm", "property": "Bader charges", "method": {"name": "r²SCAN, with Bader's analysis of the density", "program": "our DFT code", "known_error": "In our tests on over 100 crystals, our DFT code's and VASP's mean charges of an element differed by 0.01 e in the median, and by about 0.3 e at most, in perchlorates, where our DFT code's match a calculation with all the electrons."}, "notes": ["Sites are numbered by element in the order of the structure's list, and are given only where an element's atoms differ by 0.05 e or more.", "A Bader charge is not an oxidation state: in a salt it's usually smaller, and in an alloy it also counts how the atoms share the space.", "Our own script averages the atoms' charges, and gives any maximum of the density on a bond between two like atoms of a non-metal or metalloid to those atoms.", "Electrons between the atoms, as in an electride, count as an atom's unless the density has a maximum there.", "The values leave out spin–orbit coupling."], "structure": {"cell": {"a": 4.764, "b": 14.11, "c": 4.407}, "sites": [["Ca", "2a", 0, 0, 0], ["Mg", "4i", 0, 0.3273, 0], ["Sn", "2c", 0.5, 0, 0.5], ["Sn", "4j", 0, 0.1702, 0.5]], "relaxed_in": "r²SCAN", "starting_structure": "a calculated one from the Alexandria database"}, "values": {"mean_charges_e": {"Ca": 1.28, "Mg": 1.41, "Sn": -1.37}, "charges_of_unlike_sites_e": {"Sn1": -1.3, "Sn2": -1.4}, "mean_basin_volumes_Å3": {"Ca": 14.3, "Mg": 8.7, "Sn": 38.8}}, "ground_state": {"method": "r²SCAN", "program": "our DFT code", "energy_above_hull_meV_per_atom": 104, "magnetic_order": "none"}, "run_times": {"this_property": ["Our DFT code, r²SCAN single point with Bader charges (6 atoms, 576 k-points): 16 s on 4 vCPUs (AMD EPYC)."]}}